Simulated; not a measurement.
{"formula": "Nd2Zr2O7", "space_group": "Fd-3m", "property": "the optical frequencies, with the atoms that move in each", "method": {"name": "lattice dynamics at Γ, starting from the crystal as relaxed in MS2", "program": "VASP 6.6.1", "run_in": "MS2", "as_run": ["VASP calculated the vibrations at Γ from displacements in MS2, for the relaxed crystal."], "in_general": "The harmonic frequencies at the zone centre of the primitive cell are calculated in the ground state's own method and magnetic order, for a metal or an insulator. They leave out the longitudinal shift, anharmonicity and the rest of the zone, so they can't show that a crystal is stable. Against 15 or more crystals' measurements, r²SCAN's and HSE06's highest frequency was typically 2 or 3% off, more if soft. Our DFT code gives the force constants, or VASP the forces on displaced atoms, from which our own scripts take them. The scripts impose the crystal's symmetry and the acoustic sum rule, and find the modes.", "caveats": ["Our PAW files hold the 4f electrons of Nd in the core, as those of a trivalent ion, so its 4f moments and levels are left out unless a method treats that shell by name."]}, "notes": ["VASP calculated the vibrations at Γ from displacements in MS2, for the relaxed crystal."], "structure": {"origin_choice": 2, "cell": {"a": 10.669}, "sites": [["Nd", "16c", 0, 0, 0], ["Zr", "16d", 0.5, 0.5, 0.5], ["O", "8a", 0.125, 0.125, 0.125], ["O", "48f", 0.4146, 0.125, 0.125]], "relaxed_in": "MS2", "starting_structure": "a measured one from the Crystallography Open Database"}, "values": {"lowest_optical_vibration_at_Γ_in_cm⁻¹": 30, "highest_vibration_at_Γ_without_the_longitudinal_shift_in_cm⁻¹": 750}, "notes_on_the_results": {"notes": ["Optical vibrations at Γ in cm⁻¹, each with the element that has the largest share of its kinetic energy: 30 (×3, 99% Nd), 77 (×2, 93% Nd), 85 (×3, 46% Nd), 115 (×3, 73% Nd), 120 (×2, 66% O), 125 (×3, 95% Zr), 183 (×3, 46% Zr), 199 (×3, 90% O), 232 (74% Nd), 248 (×3, 100% O), 282 (×3, 97% O), 288 (89% Zr), 306 (×3, 100% O), 316 (×3, 48% Zr), 325 (×2, 100% O), 352 (83% O), 370 (×3, 86% O), 382 (×2, 61% Zr), 405 (×3, 100% O), 487 (100% O), 492 (×3, 91% O), 527 (×3, 100% O), 559 (×3, 100% O), 563 (×3, 98% O), 750 (×3, 100% O). In a polar crystal these are the transverse frequencies.", "Each element's frequency in cm⁻¹, if one of its atoms moved in every primitive cell, all in step, with the other atoms held, as a root mean square over sites and directions: Nd 133, Zr 232 and O 424. The root mean square of all the frequencies at Γ, with the three acoustic ones as zero, is 357 cm⁻¹."]}, "run_times": {"this_calculation": ["VASP, MS2 forces in one displaced cell for Γ phonons, 6 runs (22 atoms, 3×3×3 k-mesh): 2.3 to 4.0 min each on 16 vCPUs, summing to 20 min."]}}